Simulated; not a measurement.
{"formula": "C45H27EuO6", "space_group": "P1", "property": "Mössbauer parameters", "of": {"nucleus": "151Eu"}, "method": {"name": "r²SCAN+rVV10", "program": "dft", "known_error": "In our tests its isomer shifts missed 26 measured ones by 1.3 mm/s on average, of a range of 14."}, "notes": ["The parameters are for atoms at rest. Velocities are for the γ ray of 21.54 keV.", "The isomer shift is against EuF₃, from the density at the nucleus by a straight line that is fitted to the measured shifts of 26 sites. It spreads the shifts of Eu(II) about half as widely again as they are measured. For Eu(III) it has held only in oxides and a fluoride. Beside Cl and Br, r²SCAN left that ion partly divalent, and its shift 4 mm/s too low. We haven't compared this nucleus's calculated couplings with measured ones.", "Spin–orbit coupling is left out, which can move the gradients at and beside Eu. In our tests it moved some heavy elements' by next to nothing, and Bi's in Bi₂Se₃ by over half.", "In a metal, Eu that is really trivalent or of intermediate valence can come out too nearly divalent, with a shift that is several mm/s too low.", "The remaining notes are on the crystal's structure and ground state.", "r²SCAN can make the volume of a compound of divalent Eu 5% too small. It also binds trivalent Eu too weakly, by about 0.6 eV for each Eu atom beyond its usual error, in our test against measurement."], "caution": "Some of these results are doubtful; see the notes after them.", "structure": {"cell": {"a": 3.755, "b": 15.515, "c": 15.959, "alpha": 118.33, "beta": 94.35, "gamma": 94.98}, "sites": [["Eu", "1a", 0, 0, 0], ["H", "1a", 0.0936, 0.3734, 0.8032], ["H", "1a", 0.1019, 0.8633, 0.7422], ["H", "1a", 0.1242, 0.4325, 0.5064], ["H", "1a", 0.1384, 0.7209, 0.4388], ["H", "1a", 0.2001, 0.8002, 0.2465], ["H", "1a", 0.2275, 0.8443, 0.1192], ["H", "1a", 0.2782, 0.3186, 0.5642], ["H", "1a", 0.279, 0.1481, 0.5359], ["H", "1a", 0.3357, 0.6359, 0.2209], ["H", "1a", 0.3631, 0.442, 0.1749], ["H", "1a", 0.3649, 0.2712, 0.1408], ["H", "1a", 0.3911, 0.7413, 0.7756], ["H", "1a", 0.4323, 0.8767, 0.4524], ["H", "1a", 0.4982, 0.5149, 0.0644], ["H", "1a", 0.537, 0.6163, 0.6216], ["H", "1a", 0.5953, 0.4691, 0.901], ["H", "1a", 0.6307, 0.2216, 0.9424], ["H", "1a", 0.6598, 0.582, 0.3311], ["H", "1a", 0.6681, 0.4169, 0.7338], ["H", "1a", 0.671, 0.0337, 0.2578], ["H", "1a", 0.6787, 0.0501, 0.55], ["H", "1a", 0.6815, 0.4542, 0.6002], ["H", "1a", 0.919, 0.2252, 0.6453], ["H", "1a", 0.9516, 0.3708, 0.9515], ["H", "1a", 0.9567, 0.5487, 0.4544], ["H", "1a", 0.969, 0.7168, 0.5849], ["H", "1a", 0.972, 0.0062, 0.3828], ["C", "1a", 0.1044, 0.7847, 0.5913], ["C", "1a", 0.1449, 0.1617, 0.4817], ["C", "1a", 0.1469, 0.2562, 0.4973], ["C", "1a", 0.178, 0.8671, 0.6798], ["C", "1a", 0.1971, 0.7873, 0.5081], ["C", "1a", 0.2745, 0.7478, 0.178], ["C", "1a", 0.2877, 0.7724, 0.1065], ["C", "1a", 0.3006, 0.8226, 0.9521], ["C", "1a", 0.3498, 0.6541, 0.1633], ["C", "1a", 0.352, 0.9579, 0.6908], ["C", "1a", 0.3531, 0.0418, 0.8689], ["C", "1a", 0.3593, 0.8734, 0.5155], ["C", "1a", 0.3749, 0.7042, 0.0149], ["C", "1a", 0.3773, 0.7242, 0.9376], ["C", "1a", 0.4334, 0.0449, 0.7802], ["C", "1a", 0.4371, 0.5868, 0.0767], ["C", "1a", 0.4399, 0.9608, 0.6059], ["C", "1a", 0.4444, 0.6527, 0.8464], ["C", "1a", 0.4495, 0.6089, 0.0001], ["C", "1a", 0.4496, 0.6708, 0.767], ["C", "1a", 0.482, 0.1271, 0.1707], ["C", "1a", 0.4956, 0.331, 0.2092], ["C", "1a", 0.4969, 0.4269, 0.2283], ["C", "1a", 0.5272, 0.5589, 0.8337], ["C", "1a", 0.5298, 0.5398, 0.9107], ["C", "1a", 0.5323, 0.6007, 0.681], ["C", "1a", 0.5947, 0.134, 0.7879], ["C", "1a", 0.6049, 0.049, 0.6141], ["C", "1a", 0.6078, 0.4877, 0.7427], ["C", "1a", 0.6128, 0.5083, 0.6686], ["C", "1a", 0.6539, 0.2118, 0.2644], ["C", "1a", 0.66, 0.3088, 0.2788], ["C", "1a", 0.6635, 0.5065, 0.3174], ["C", "1a", 0.6836, 0.1353, 0.7024], ["C", "1a", 0.6929, 0.2219, 0.8775], ["C", "1a", 0.8024, 0.096, 0.3243], ["C", "1a", 0.8034, 0.1931, 0.3368], ["C", "1a", 0.8259, 0.4884, 0.3859], ["C", "1a", 0.8278, 0.3901, 0.3694], ["C", "1a", 0.8581, 0.2244, 0.7103], ["C", "1a", 0.8708, 0.3051, 0.8823], ["C", "1a", 0.9528, 0.3067, 0.7979], ["C", "1a", 0.9702, 0.081, 0.3944], ["C", "1a", 0.9803, 0.2751, 0.4257], ["C", "1a", 0.9885, 0.3709, 0.4395], ["O", "1a", 0.0432, 0.8271, 0.9], ["O", "1a", 0.1551, 0.099, 0.923], ["O", "1a", 0.2237, 0.069, 0.1687], ["O", "1a", 0.4802, 0.9772, 0.8865], ["O", "1a", 0.4907, 0.9013, 0.0193], ["O", "1a", 0.5936, 0.1167, 0.0929]], "relaxed_in": "r²SCAN+rVV10", "starting_structure": "a measured one from the Crystallography Open Database"}, "values": {"sites": {"Eu": {"isomer_shift_mm_per_s": -2.8, "quadrupole_coupling_mm_per_s": null}}}, "ground_state": {"method": "r²SCAN+rVV10", "program": "dft", "energy_above_hull_meV_per_atom": 173, "magnetic_order": "ferromagnetic", "kind_of_order_is_decided_in_this_method": false}, "notes_on_the_results": {"notes": ["At Eu the quadrupole coupling comes out as 5.82 mm/s in size. That isn't given as a value, since a coarser mesh of k-points changes it by 7.13 mm/s.", "No quadrupole coupling is given as a value, since the f shell isn't half full, and this calculation can't be relied on for which of its orbitals are filled.", "No hyperfine field is given, since in our tests at Eu and Gd its contact part was 3 to 8 times the whole measured field.", "The remaining notes are on the crystal's structure and ground state.", "The crystal's relaxation began in space group R3 with 79 atoms in the primitive cell, and didn't keep that symmetry.", "Its Eu has a moment of about 6 μB, which marks it as trivalent, or nearly so. The real trivalent ion has no moment in its ground state, since its orbital moment, which is left out here, cancels its spin. r²SCAN+rVV10 also puts its one empty majority-spin 4f level at or just above the Fermi level, which closes any real gap or makes it far too narrow.", "The magnetic order is undecided, since the lowest states are too close to rank with confidence.", "The ground state's Fermi level lies about 0.8 eV above a gap of about 0.4 eV, with 9 electrons between them for every 79 atoms, and less than 0.1 eV below a gap of about 1.8 eV, with 1 hole between them for every 79 atoms. A functional without exact exchange, or a high symmetry, can spread out a carrier that the real crystal traps. r²SCAN puts europium's filled 4f states too high, which often closes a gap, and then makes its magnetic order unreliable. In that functional the crystal's electrons nearly fill whole bands, so the real one may well be a semiconductor.", "r²SCAN+rVV10 can choose the wrong magnetic order in a metal."]}, "run_times": {"this_property": ["r²SCAN+rVV10 single point with electric field gradients, 2 runs (79 atoms, spin-polarised): 19 min (99 k-points) and 60 min (126 k-points) on 16 vCPUs (AMD EPYC).", "r²SCAN+rVV10 single point with electric field gradients, with its SCF unconverged (79 atoms, 99 k-points, spin-polarised): 28 min on 16 vCPUs (AMD EPYC).", "Together these used 28 vCPU-hours."]}}